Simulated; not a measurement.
{"formula": "K3Li(SeO4)2", "space_group": "P-3m1", "property": "refractive index and optical absorption", "method": {"name": "r²SCAN by independent particles, moved to HSE06's gap, without excitons, local fields, phonons or spin–orbit coupling", "program": "dft", "known_error": "In our tests on 54 crystals with direct gaps over 1.2 eV, it missed the refractive index measured below the gap by 3% on average, while Abbe numbers were about a quarter too high, and absorption near the edge was often only half the measured."}, "notes": ["The remaining notes are on the crystal's structure and ground state.", "The gap in r²SCAN is typically 20 to 30% too narrow, by our tests."], "values": {"refractive_index_at_long_wavelengths": 1.63, "electronic_permittivity": 2.66, "refractive_index_at_589_nm": 1.65, "refractive_index_at_589_nm_by_polarisation": {"across c": 1.64, "along c": 1.66}, "birefringence_at_long_wavelengths": 0.017, "birefringence_at_589_nm": 0.018, "abbe_number": 59, "onset_of_direct_absorption_at_1_per_μm_eV": 6.79, "onset_above_band_gap_eV": 0.81, "onset_of_direct_absorption_at_10_per_μm_eV": 7.07, "direct_absorption_at_589_nm_per_μm": 0, "efficiency_of_an_ideal_solar_cell_0.5_μm_thick_by_direct_absorption_percent": 0.0}, "structure": {"cell": {"a": 5.71, "c": 7.393}, "sites": [["K", "1a", 0, 0, 0], ["K", "2d", "1/3", "2/3", 0.3348], ["Li", "1b", 0, 0, 0.5], ["Se", "2d", "1/3", "2/3", 0.7671], ["O", "2d", "1/3", "2/3", 0.9873], ["O", "6i", 0.1771, 0.8229, 0.6871]], "relaxed_in": "r²SCAN", "starting_structure": "a calculated one from the Open Quantum Materials Database"}, "ground_state": {"method": "r²SCAN", "program": "dft", "energy_above_hull_meV_per_atom": 25, "magnetic_order": "none"}, "notes_on_the_results": {"notes": ["Every transition is moved up by 1.28 eV, which makes the least direct gap 5.99 eV, as in HSE06. That is also its band gap, to within 0.02 eV.", "The transition across r²SCAN's least direct gap, at Γ, is forbidden or nearly so: its Kane energy 2|p|²/m is under 0.01 eV. The first transition at that point whose mean Kane energy is 1 eV or more lies 0.83 eV higher.", "Direct absorption that is under 1 per μm, but can still matter in a thick piece, begins at the least direct gap of 5.99 eV.", "Some polarisation reaches 1 per μm at 6.77 eV, and at 7.04 eV all of them do, a spread of 0.27 eV. By axis, it is first reached at 6.77 eV across c and 7.04 eV along c.", "Up to 13 eV, the mean ε₂, smoothed by 0.1 eV, has 5 peaks, of which the lowest in energy and the most prominent are 2.2 at 8.5 eV, 2.4 at 9.5 eV, 2.9 at 10.3 eV and 3.3 at 12.0 eV.", "The onsets share the error of HSE06's gap. In our tests on crystals other than halides to which it gave 4 to 6 eV, HSE06 missed 14 measured band gaps by 0.4 eV on average, nearly always too narrow, and 28 edges of absorption by as much, either way."]}, "run_times": {"this_property": ["HSE06 single point with band energies (14 atoms, 36 k-points, bands at 4 k-points): 15 s on 16 vCPUs (Intel Xeon).", "r²SCAN single point with independent-particle optics (14 atoms, 100 k-points, 100 bands, k·p interpolation between the k-points): 67 s on 4 vCPUs (Intel Xeon).", "r²SCAN single point with independent-particle optics (14 atoms, 100 k-points, 1 k-point for the optics, 28 empty bands): 22 s on 4 vCPUs (Intel Xeon).", "Together these used 9.9 vCPU-minutes."]}}